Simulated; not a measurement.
{"formula": "Ba2AgZn3Bi4", "space_group": "P-4m2", "property": "electric field gradients and quadrupole couplings", "method": {"name": "r²SCAN+rVV10", "program": "dft", "known_error": "In our tests on 74 crystals, 83 quadrupole couplings of various elements lay typically 10% from the measured ones, and within 25% four times in five, though small ones can be far off."}, "notes": ["The gradients are for atoms at rest. Vzz is the tensor's principal value of largest size. A coupling is the size of eQVzz/h, for the isotope's tabulated quadrupole moment Q (Stone, IAEA, INDC(NDS)-0833, 2021, and for Bi arXiv:2503.19488). A site's number counts its element's sites in the structure's order. The gradients are calculated with harder PAW data than usual, which can change the gradients at elements other than Bi by about a tenth.", "Spin–orbit coupling is left out, which can move the gradients at and beside Bi. In our tests it moved some heavy elements' by next to nothing, and Bi's in Bi₂Se₃ by over half."], "caution": "Some of these results are doubtful; see the notes after them.", "values": {"sites": {"Ba": {"Vzz_1e21_V_per_m2": -0.4, "asymmetry": 0.7, "isotope": "137Ba", "quadrupole_coupling_size_MHz": 2.29, "highest_NQR_line_MHz": 1.23}, "Ag": {"Vzz_1e21_V_per_m2": 0.97, "asymmetry": 0.0}, "Zn1": {"Vzz_1e21_V_per_m2": -1.35, "asymmetry": 0.0, "isotope": "67Zn", "quadrupole_coupling_size_MHz": 3.97, "highest_NQR_line_MHz": 1.19}, "Zn2": {"Vzz_1e21_V_per_m2": -1.93, "asymmetry": 0.06, "isotope": "67Zn", "quadrupole_coupling_size_MHz": 5.7, "highest_NQR_line_MHz": 1.71}, "Bi1": {"Vzz_1e21_V_per_m2": -53.9, "asymmetry": 0.0, "Vzz_axis": "along c", "isotope": "209Bi", "quadrupole_coupling_size_MHz": 550, "highest_NQR_line_MHz": 91.7}, "Bi2": {"Vzz_1e21_V_per_m2": -55.1, "asymmetry": 0.0, "Vzz_axis": "along c", "isotope": "209Bi", "quadrupole_coupling_size_MHz": 562, "highest_NQR_line_MHz": 93.7}, "Bi3": {"Vzz_1e21_V_per_m2": 18.1, "asymmetry": 0.87, "Vzz_axis": "at right angles to c", "isotope": "209Bi", "quadrupole_coupling_size_MHz": 184, "highest_NQR_line_MHz": 28.8}}}, "structure": {"cell": {"a": 5.139, "c": 10.712}, "sites": [["Ba", "2g", 0, 0.5, 0.2398], ["Ag", "1a", 0, 0, 0], ["Zn", "1b", 0.5, 0.5, 0], ["Zn", "2g", 0, 0.5, 0.6181], ["Bi", "1c", 0.5, 0.5, 0.5], ["Bi", "1d", 0, 0, 0.5], ["Bi", "2g", 0, 0.5, 0.8714]], "relaxed_in": "r²SCAN+rVV10", "starting_structure": "a calculated one from the Alexandria database"}, "ground_state": {"method": "r²SCAN+rVV10", "program": "dft", "energy_above_hull_meV_per_atom": 54, "magnetic_order": "none"}, "notes_on_the_results": {"notes": ["By Löwdin's projections, Bi1's p orbital along the axis of Vzz holds 1.44 electrons, and the two across it 1.20 each on average; Bi2's p orbital along the axis of Vzz holds 1.45 electrons, and the two across it 1.20 each on average; Bi3's p orbital along the axis of Vzz holds 1.35 electrons, and the two across it 1.39 each on average. These counts move charge from anions to cations, so they compare only between sites with like neighbours, and to about 0.03 electron. In our tests such counts followed large changes of a gradient, but not always those of about 10%.", "At Ba, Ag, Zn1 and Zn2, a coarser mesh of k-points may change the gradient by up to a quarter, or by 0.04 × 10²¹ V/m² where it is small.", "Where the asymmetry is near 1, Vzz's sign and axis say little."]}, "run_times": {"this_property": ["r²SCAN+rVV10 single point with electric field gradients, 2 runs (10 atoms, 800 eV cutoff): 65 s (648 k-points) and 1.8 min (1,440 k-points) on 16 vCPUs (AMD EPYC).", "r²SCAN+rVV10 single point (10 atoms, 294 k-points): 58 s on 4 vCPUs (AMD EPYC).", "Together these used 50 vCPU-minutes."]}}